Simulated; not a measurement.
{"formula": "PtCuAu", "space_group": "I4mm", "property": "plasma frequency and Fermi velocity", "method": {"name": "r²SCAN", "program": "The DFT code and BoltzTraP2 26.3.1", "known_error": "In our tests on 28 metals, its plasma frequencies missed the measured ones by 13% in the median and were mostly too high, most of all in the magnets Fe and FeSn, at 1.7 and 2.6 times the measured."}, "notes": ["BoltzTraP2 interpolated the bands from 387 irreducible k-points. The sums over the Fermi surface are at 300 K, without spin–orbit coupling. The plasma frequency is Drude's, unscreened. All electrons are taken to have one mean free path λ, which isn't calculated. Correlations that make electrons heavier are left out."], "values": {"plasma_frequency_eV": 7.07, "rms_fermi_velocity_1e5_m_per_s": 8.59, "resistivity_times_mean_free_path_1e-16_ohm_m2": 8.62, "lowest_plasma_frequency_eV": 6.71, "highest_plasma_frequency_eV": 7.25, "resistivity_times_mean_free_path_along_best_axis_1e-16_ohm_m2": 7.84, "resistivity_times_mean_free_path_along_worst_axis_1e-16_ohm_m2": 10.8}, "structure": {"cell": {"a": 2.823, "c": 11.092}, "sites": [["Pt", "2a", 0, 0, 0], ["Cu", "2a", 0, 0, 0.3489], ["Au", "2a", 0, 0, 0.6872]], "relaxed_in": "r²SCAN", "starting_structure": "a calculated one from the Alexandria database"}, "ground_state": {"method": "r²SCAN", "program": "dft", "energy_above_hull_meV_per_atom": 42, "magnetic_order": "none"}, "notes_on_the_results": {"notes": ["The plasma frequency is 7.25 eV in the ab plane and 6.71 along c, with a root mean square of 7.07. On their own k-mesh, these sums have 0.38 states per eV and atom at the Fermi level.", "The resistivity times λ is 7.84 × 10⁻¹⁶ Ω m² in the ab plane and 10.8 along c, with a harmonic mean of 8.62."]}, "run_times": {"this_property": ["r²SCAN single point with band energies, 3 runs (3 atoms, 1,125 k-points): from 11 s (bands at 161 k-points) to 17 s (bands at 320 k-points) on 4 vCPUs (AMD EPYC), summing to 40 s.", "BoltzTraP2, band interpolation and Boltzmann transport, 2 runs (3 atoms, 4 bands): 9 s (387 irreducible k-points) and 11 s (161 irreducible k-points) on 4 vCPUs (Intel Xeon).", "Together these used 4.0 vCPU-minutes."]}}